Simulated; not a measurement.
{"formula": "Cu2ZnSiTe2S2", "space_group": "Fmm2", "property": "electronic permittivity and Born charges", "method": {"name": "HSE06 perturbation theory, with the ions held, on the structure from r²SCAN", "program": "dft", "known_error": "In our tests of HSE06 on 19 crystals without moments, the electronic permittivity was typically 2% from the measured one, and at worst 35% too low."}, "notes": ["The structure's stability wasn't tested in HSE06.", "The values leave out spin–orbit coupling.", "The remaining notes are on the crystal's structure and ground state.", "r²SCAN puts Cu's and Ag's filled d levels too high, so such a compound's gap is typically 0.6 to 1.1 eV too narrow, and can close."], "caution": "Some of these results are doubtful; see the notes after them.", "structure": {"cell": {"a": 7.853, "b": 8.047, "c": 11.154}, "sites": [["Cu", "8b", 0.25, 0.25, 0], ["Zn", "4a", 0, 0, 0.2111], ["Si", "4a", 0, 0, 0.7118], ["Te", "8c", 0, 0.2424, 0.852], ["S", "8d", 0.2293, 0, 0.5991]], "relaxed_in": "r²SCAN", "starting_structure": "a calculated one from the Open Quantum Materials Database"}, "values": {"electronic_permittivity": null, "refractive_index": null, "principal_refractive_indices": null, "birefringence": null, "reflectance_below_the_gap": null, "electronic_polarisability_Å3_per_formula_unit": null, "electronic_permittivity_tensor": null, "born_charges_e": null}, "ground_state": {"method": "r²SCAN", "program": "dft", "energy_above_hull_meV_per_atom": 81, "magnetic_order": "none"}, "notes_on_the_results": {"notes": ["The numbers that follow are only as calculated, and are too unsure to count as results. The response to a field didn't converge with the k-points of our usual mesh, and no finer one was run.", "Electronic permittivity ε∞, with the ions held: 6.81 along a, 7.63 along b and 7.49 along c, with a mean of 7.31. Well below the gap and above the vibrations, the mean gives a refractive index of 2.704, and the birefringence is 0.152.", "Born charges in e, as means over directions: Cu +0.79, Zn +2.22 (principal values +1.67, +2.40 and +2.59), Si +2.66, Te −1.22 (principal values −1.76, −1.28 and −0.63), S −2.01 (principal values −2.87, −1.70 and −1.45).", "Where the gap without exact exchange is narrow or closed, as it is here, HSE06's electronic permittivity can be far off."]}, "run_times": {"this_property": ["HSE06 single point (8 atoms, 4×4×4 k-mesh): 18 s on 16 vCPUs (AMD EPYC).", "HSE06 DFPT permittivity and Born charges with their ground state (8 atoms, 4×4×4 k-mesh): 12 min on 16 vCPUs (Intel Xeon).", "Together these used 3.2 vCPU-hours."]}}